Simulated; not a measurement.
{"formula": "Ag5MnBr12", "space_group": "C2/m", "property": "relaxed structure and formation energy", "method": {"name": "r²SCAN+rVV10", "program": "dft", "known_error": "On layered crystals in our tests, it missed measured formation enthalpies by 0.08 eV per atom and volumes by 1.9% on average. Its competing phases and elements may have used any of our builds. Put on one zero, their energies agreed within 0.13 meV per atom in nine of ten, but about one magnetic run in fifty ended in another state."}, "notes": ["A learned potential took the relaxation's first steps, and DFT finished it. No distortion of lower symmetry was looked for, except any that an order of spins or orbitals brings, so the crystal may be unstable against one.", "The hull is built from a list of measured and predicted phases of these elements, in the same method. Most of those were relaxed by a learned potential and then loosely by DFT, which in a few left the potential's cell as it was.", "In our tests the cohesive energies of 22 transition metals missed by 0.4 eV per atom on average, and a compound carries its elements' errors in proportion.", "The states at the Fermi level are averaged over about 0.1 eV.", "A label such as Ag1 counts that element's sites, in the structure's order.", "Our list of phases has no other structure of this formula, so none was compared.", "Without a U, r²SCAN+rVV10 can turn an insulating oxide or halide with moments into a metal.", "r²SCAN+rVV10 can give a metal moments that are too large, or that the real one lacks, and can choose the wrong order."], "structure": {"cell": {"a": 6.615, "b": 12.043, "c": 12.223, "beta": 79.66}, "sites": [["Ag", "2a", 0, 0, 0], ["Ag", "4g", 0, 0.3328, 0], ["Ag", "4h", 0, 0.1688, 0.5], ["Mn", "2d", 0, 0.5, 0.5], ["Br", "4i", 0.1676, 0, 0.6262], ["Br", "4i", 0.2683, 0, 0.1293], ["Br", "8j", 0.1304, 0.3464, 0.6242], ["Br", "8j", 0.2293, 0.1678, 0.8704]], "relaxed_in": "r²SCAN+rVV10", "before_relaxation": {"source": "a calculated one from the Alexandria database", "space_group": "C2/m", "cell": {"a": 6.773, "b": 12.357, "c": 13.143, "beta": 91.84}, "sites": [["Ag", "2a", 0, 0, 0], ["Ag", "4g", 0, 0.3327, 0], ["Ag", "4h", 0, 0.169, 0.5], ["Mn", "2d", 0, 0.5, 0.5], ["Br", "4i", 0.2213, 0, 0.6142], ["Br", "4i", 0.314, 0, 0.1173], ["Br", "8j", 0.1591, 0.3581, 0.6091], ["Br", "8j", 0.1854, 0.167, 0.8811]]}}, "values": {"formation_energy_eV_per_atom": -0.428, "energy_above_hull_meV_per_atom": 40, "cohesive_energy_eV_per_atom": 2.49, "band_gap_eV": 0.0, "states_at_fermi_level_per_eV_per_atom": 0.62, "unenhanced_sommerfeld_coefficient_mJ_per_K2_per_mol_of_atoms": 1.46, "density_g_per_cm3": 5.39, "volume_Å3_per_atom": 26.61, "magnetic_order": "ferrimagnetic", "kind_of_order_is_decided_in_this_method": true, "net_moment_μB_per_formula_unit": 0.06, "dimensions_of_bonding": 2, "is_polar": false, "nearest_neighbours_Å": {"Mn–Br": 2.45, "Ag–Br": 2.58}, "neighbours": {"Ag1 and Ag2": "6 Br at 2.58 to 2.83 Å [AgBr₆ octahedron]", "Ag3": "6 Br (2 at 2.64, 2 at 2.84 and 2 at 2.89 Å) [AgBr₆ octahedron, angles 82 to 95°]", "Mn": "6 Br (2 at 2.45 and 4 at 2.64 Å) [MnBr₆ octahedron]", "Br1 and Br3": "1 Mn at 2.45 to 2.64 Å and 2 Ag at 2.64 to 2.89 Å", "Br2 and Br4": "3 Ag at 2.58 to 2.83 Å"}, "shortest_distances_of_other_pairs_Å": {"Ag–Ag": 3.84, "Ag–Mn": 3.88}, "lowest_mixture_of_other_formulas": [{"formula": "Ag3Br4", "space_group": "C2/m", "share_of_atoms": 0.648, "formation_energy_eV_per_atom": -0.397, "structure_is_by_analogy": true}, {"formula": "MnBr3", "space_group": "P-1", "share_of_atoms": 0.222, "formation_energy_eV_per_atom": -0.943, "structure_is_from": "Alexandria"}, {"formula": "Br2", "share_of_atoms": 0.13}], "energy_above_that_mixture_meV_per_atom": 40}, "notes_on_the_results": {"notes": ["Through their 6 Br, Ag1 and Ag2 each share edges with 6 Ag. Through its 6 Br, Ag3 shares edges with 3 Ag and 3 Mn. Through its 6 Br, Mn shares edges with 6 Ag.", "The strongest bonds, judged by their lengths, form layers, and the shortest contact between those is Br–Br at 3.64 Å.", "The formation energy is relative to fcc Ag, antiferromagnetic δ-Mn (lower in r²SCAN+rVV10 than its usual form) and solid Br₂."]}, "run_times": {"relaxation_and_ground_state": ["The learned potential PET-OMat, first guess at the structure, which DFT may not use (18 atoms): 7 s on 4 vCPUs (AMD EPYC).", "r²SCAN+rVV10 single point (18 atoms, 16 k-points, spin-polarised): 42 s on 4 vCPUs (Intel Xeon).", "r²SCAN+rVV10 single point, 53 runs (spin-polarised, light settings): from 13 s (18 atoms, 60 k-points) to 2.3 min (36 atoms, 40 k-points) on 16 vCPUs (Intel Xeon), summing to 33 min.", "r²SCAN+rVV10 relaxation, 5 runs (spin-polarised): from 67 s (18 atoms, 90 k-points, 5 steps) to 4.7 min (36 atoms, 96 k-points, 6 steps) on 16 vCPUs (Intel Xeon), summing to 12 min.", "r²SCAN+rVV10 single point with band energies, 2 runs (18 atoms, 192 k-points, spin-polarised): 72 s (bands at 21 k-points) and 1.8 min (bands at 162 k-points) on 16 vCPUs (Intel Xeon).", "Together these used 13 vCPU-hours."]}}